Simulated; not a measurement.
{"property": "XPS core-level shifts at a defect", "host": "orthorhombic Si₂N₂O", "formula": "Si2N2O", "space_group": "Cmc2_1", "defect": "a vacancy of O", "symbol": "v_O(-2)", "charge": -2, "series": ["Core-level shifts of the host's atoms around native defects in orthorhombic Si₂N₂O"], "method": "Every value is calculated by DFT, and not measured, in the plane-wave PAW program VASP 6.6.1. The cell has 160 sites, on a lattice from r²SCAN in our DFT code, with one mean-value k-point, a cutoff of 410 eV and the PAW files N, O and Si_GW. The start is the lowest state of this charge in an earlier search of many sites, shapes and spins, in r²SCAN and HSE06. Its relaxation is in the meta-GGA r²SCAN, as a closed shell. That state's bonds, charges and core levels are used to choose at most three atoms, within 5.5 Å of the defect. On that structure, r²SCAN, the screened hybrid HSE06 and the GGA PBEsol give each one's binding energy as the difference of two total energies (ΔSCF), without and with a whole core hole. Its electron leaves the cell, the valence electrons relax, and the atoms and the other core electrons are held. The hole has no spin, and there is no spin–orbit coupling. Such an energy holds a constant of the PAW file, so only its shift is given, from a reference in the same supercell. Our own code aligns each cell with the perfect one by its far atoms' core levels, and takes out the potential of a charged defect's images, as Kumagai and Oba's point charges (Phys. Rev. B 89, 195205) in the crystal's calculated static permittivity. Bader charges are from critic2, with the smooth valence density summed in the whole density's basins, so they can differ from all-electron ones. The warm-ups start from neutral atoms' density, which in a charged cell draws a harmless warning from VASP's mixer (BRMIX).", "definitions": "A positive shift is to a higher binding energy. It's that between two peaks of one sample, with one Fermi level, in the limit of few defects. A defect that moves the Fermi level also moves all the peaks together, which isn't counted. A charged defect's own potential is counted, with no screening by free carriers or by a nearby defect of the other sign. The initial-state part is from the Kohn–Sham core level in the ground state, and the screening part is the rest, which is negative where the electrons screen the hole better than at the reference. The final state is the one that an SCF with a closed shell reached, and there are no satellites, widths or intensities. Few atoms lie beside a dilute defect, so a shift doesn't show that its peak could be seen. A small v is a vacancy.", "lab_check": "This method missed its lab check, whose mark was a mean miss of 25%. On 36 shifts of a host's atom with one or two known bonds changed, r²SCAN's mean miss was 0.63 eV, or 56% of the measured shifts' mean size (59% in HSE06 and 52% in PBEsol). Of the 34 that were measured at 0.3 eV or more, it gave 33 the right sign and 1 almost no shift, but it gave the smaller shift of Si–H in silicon the wrong sign. All are lines of O, C, Si, Ge or As, so no metal's line was checked, and none was measured at a lone defect in a bulk crystal. They are of the same bond at a surface, at an interface or in a film, where its strain, screening and charge differ. Our shift was too large in 13 of the 14 where our defect was charged (mostly O–H), and too small in 15 of the 22 where it was neutral. On 6 shifts between two forms of a guest, mostly in heavily doped or implanted samples, r²SCAN's mean miss was 2.55 eV (89%), with every sign right. Most of that miss is from two shifts in SiO₂ between forms of opposite charge, which it made about 2.5 times too large.", "known_error": "In our tests in r²SCAN, a cell about twice as large moved 35 shifts at 16 charged defects by a mean 0.02 eV (1.5% of their mean size) and at most 0.08, and 12 shifts at 6 neutral ones by a mean 0.04 eV (6%) and at most 0.15, at a deep defect in silicon. A cutoff of 600 eV with harder PAW files for the light elements moved 20 shifts by a mean 0.01 eV (0.7%). Like atoms' core levels in the perfect cells differ by up to 0.04 eV, and mostly by under 0.01, so a shift of under 0.1 eV means little. Searching 61 defects again, with three times the random moves, found a lower state at 7 of their 183 stable charges (4%).", "notes": ["Any electrons in the empty site are counted in its neighbours' Bader charges, and can be shared out unevenly among like atoms, so only their sum is reliable.", "In our tests on a few gas molecules, the frozen core of this PAW file for Si made Si 2p shifts about 10% larger than all-electron ΔSCF's in PySCF with bonds to F or Cl, and about 20% with bonds to O."], "lines": [{"line": "Si 2p", "atom": "Si1", "which": "the Si whose bonds the defect changes most, or one of several such, which is on or near a site of its own, 1.2 Å from the nearest part of the defect", "neighbours_in_r²SCAN": "3 N at 1.77 to 2.10 Å and 2 Si at 2.37 to 2.41 Å", "Bader_charge_in_r²SCAN_e": 1.71, "against": "the line of Si in the perfect crystal", "shift_eV": {"r²SCAN": -3.35, "HSE06": -3.29, "PBEsol": -3.12}, "agreement_between_methods": "The three methods agree on the sign. They span 0.23 eV, or 7% of their mean size.", "parts_in_r²SCAN_eV": {"initial_state": -2.44, "screening": -0.91}, "alignment_and_images_included_in_r²SCAN_eV": -1.06, "reference_sites_in_r²SCAN": [{"neighbours": "1 O at 1.63 Å and 3 N at 1.72 to 1.73 Å", "Bader_charge_e": 3.13}]}, {"line": "N 1s", "atom": "N7", "which": "of the N at and around the defect, the one with the largest initial-state shift, which is on or near a site of its own, 2.8 Å from the nearest part of the defect", "neighbours_in_r²SCAN": "3 Si at 1.67 to 1.77 Å", "Bader_charge_in_r²SCAN_e": -2.33, "against": "the line of N in the perfect crystal", "shift_eV": {"r²SCAN": -2.64, "HSE06": -2.68, "PBEsol": -2.51}, "agreement_between_methods": "The three methods agree on the sign. They span 0.17 eV, or 7% of their mean size.", "parts_in_r²SCAN_eV": {"initial_state": -2.15, "screening": -0.49}, "alignment_and_images_included_in_r²SCAN_eV": -1.03, "reference_sites_in_r²SCAN": [{"neighbours": "3 Si at 1.72 to 1.73 Å", "Bader_charge_e": -2.31}]}, {"line": "O 1s", "atom": "O14", "which": "of the O at and around the defect, the one with the largest initial-state shift, which is on or near a site of its own, 3.6 Å from the nearest part of the defect", "neighbours_in_r²SCAN": "2 Si at 1.63 to 1.67 Å", "Bader_charge_in_r²SCAN_e": -1.66, "against": "the line of O in the perfect crystal", "note": "With the hole the far atoms feel only part of the charge that they do of a hole in the perfect crystal (75% in PBEsol). So some charge may have fallen towards that hole, or another final state may lie close by, and this shift is less sure.", "shift_eV": {"r²SCAN": -2.02, "HSE06": -2.04, "PBEsol": -1.97}, "agreement_between_methods": "The three methods agree on the sign. They span 0.07 eV, or 3% of their mean size.", "parts_in_r²SCAN_eV": {"initial_state": -1.58, "screening": -0.44}, "alignment_and_images_included_in_r²SCAN_eV": -1.0, "reference_sites_in_r²SCAN": [{"neighbours": "2 Si at 1.63 Å", "Bader_charge_e": -1.64}]}], "structure_in_r²SCAN": {"shape": "A 2-fold site of O is empty. Of the host's other atoms, these have drawn together: Si–Si from 3.14 to 2.37 Å and Si–Si from 2.94 to 2.41 Å.", "largest_force_eV_per_Å": 0.02, "triplet_above_the_closed_shell_at_this_structure_and_k_point_eV": 1.44, "nearest_and_most_shifted_atoms": {"columns": "atom, x, y and z (Å from the defect's middle), Bader charge (e), and initial-state shift (eV; N 1s, O 1s and Si 2p) from its own site in the perfect crystal, or for one of the defect's own atoms from its reference", "rows": ["Si1 -1.100 -0.405 0.090 +1.71 -2.44", "Si2 1.242 -0.330 -0.294 +1.96 -1.70", "N3 2.288 0.898 0.495 -2.31 -1.01", "N4 -2.282 0.913 0.555 -2.30 -1.42", "N5 1.828 -1.843 0.484 -2.31 -1.12", "N6 -1.813 -0.469 -1.882 -2.25 -2.07", "N7 -1.889 -1.962 0.414 -2.33 -2.15", "N8 1.924 -0.495 -1.952 -2.31 -1.36", "Si9 -1.358 -1.788 2.048 +2.72 -1.96", "Si10 1.516 -1.990 2.176 +3.10 -1.29", "O11 0.008 -2.406 -2.470 -1.64 -1.25", "N12 1.942 -0.499 2.950 -2.32 -1.16", "Si13 2.789 0.743 2.134 +3.12 -0.98", "O14 0.040 -2.475 2.657 -1.66 -1.58", "Si15 -1.561 -1.959 -2.634 +3.11 -1.48", "Si16 -2.824 0.762 2.177 +3.12 -1.34", "N17 -2.069 -0.493 3.036 -2.32 -1.72", "Si18 -2.885 -3.108 -0.289 +3.12 -1.61", "N19 -2.442 -3.161 2.877 -2.27 -1.73"]}, "primitive_cell_Å": ["0.0000 0.0000 4.8559", "4.4423 2.7505 0.0000", "-4.4423 2.7505 0.0000"], "supercell_matrix": [[-2, 2, 1], [-2, -2, -1], [0, -2, 1]], "nearest_image_Å": 13.5}, "run_times": ["r²SCAN relaxation in VASP, with core levels and a triplet's single point (159 atoms): 755 s on 16 vCPUs (AMD EPYC).", "r²SCAN relaxation of the perfect cell in VASP, with core levels (160 atoms): 292 s on 16 vCPUs (AMD EPYC).", "r²SCAN single point in VASP, and its Bader charges in critic2, 2 runs (159 to 160 atoms): 348 to 393 s each on 16 vCPUs (AMD EPYC).", "r²SCAN single points without a core hole and with each, in VASP, from a semilocal warm-up, 4 runs (159 to 160 atoms): 330 to 932 s each on 16 vCPUs (AMD EPYC).", "HSE06 single point without a core hole, in VASP, from a semilocal warm-up, 2 runs (159 to 160 atoms): 838 to 1,036 s each on 16 vCPUs (AMD EPYC).", "HSE06 single point with a core hole, in VASP, from a semilocal warm-up, 6 runs (159 to 160 atoms): 564 to 1,072 s each on 16 vCPUs (AMD EPYC, Intel Xeon).", "PBEsol single points without a core hole and with each, in VASP, from a semilocal warm-up, 4 runs (159 to 160 atoms): 149 to 567 s each on 16 vCPUs (AMD EPYC, Intel Xeon).", "PBEsol single point without a core hole, in VASP, from a semilocal warm-up (160 atoms): 70 s on 16 vCPUs (AMD EPYC)."]}